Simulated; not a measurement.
{"formula": "C12H21NO4", "space_group": "P1", "property": "band gap under pressure", "method": {"name": "r²SCAN+rVV10, from cells of slightly less and more volume with the shape and atoms relaxed, at 0 K", "program": "dft", "known_error": "In our tests of r²SCAN on nine mostly stiff crystals without moments, the gap's dE/d ln V was on average 1.0 eV from the measured one and its dE/dP 7 meV per GPa, though a soft crystal's error per GPa can be many times that."}, "notes": ["Its molecules, chains or layers are only weakly bound to one another, so the modulus, and any slope per GPa, is rough.", "The remaining notes are on the crystal's structure and ground state.", "In a crystal of molecules, the gap in r²SCAN+rVV10 was typically 35 to 45% narrower than by G₀W₀ in our tests."], "caution": "Some of these results are doubtful; see the notes after them.", "structure": {"cell": {"a": 5.985, "b": 10.873, "c": 11.296, "alpha": 118.14, "beta": 99.38, "gamma": 93.7}, "sites": [["C", "1a", 0, 0, 0], ["C", "1a", -0.0145, 0.4542, 0.4638], ["C", "1a", -0.0092, 0.6277, 0.707], ["C", "1a", 0.0666, 0.5826, 0.0057], ["C", "1a", 0.1324, 0.5372, 0.6086], ["C", "1a", 0.1829, 0.2956, 0.0609], ["C", "1a", 0.2435, 0.9075, 0.2078], ["C", "1a", 0.2477, 0.7763, 0.468], ["C", "1a", 0.2489, 0.4398, 0.651], ["C", "1a", 0.315, 0.1984, 0.0961], ["C", "1a", 0.33, 0.1222, 0.6777], ["C", "1a", 0.4527, 0.1149, 0.9914], ["C", "1a", 0.4709, 0.2802, 0.2384], ["C", "1a", 0.4544, 0.7333, 0.7069], ["C", "1a", 0.5008, 0.8257, 0.5487], ["C", "1a", 0.539, 0.6946, 0.4191], ["C", "1a", 0.5801, 0.1037, 0.6763], ["C", "1a", 0.6127, 0.9626, 0.5595], ["C", "1a", 0.6873, 0.5143, 0.0432], ["C", "1a", 0.7104, 0.2211, 0.6637], ["C", "1a", 0.8289, 0.6212, 0.022], ["C", "1a", 0.8362, 0.7685, 0.144], ["C", "1a", 0.9838, 0.8909, 0.1482], ["C", "1a", 0.999, 0.0268, 0.2858], ["H", "1a", 0.0526, 0.4764, 0.9188], ["H", "1a", 0.0752, 0.3454, 0.1344], ["H", "1a", 0.0765, 0.2396, 0.957], ["H", "1a", 0.0804, 0.384, 0.3917], ["H", "1a", 0.0934, 0.6919, 0.811], ["H", "1a", 0.157, 0.5834, 0.0983], ["H", "1a", 0.171, 0.6548, -0.0134], ["H", "1a", 0.1177, 0.3583, 0.6397], ["H", "1a", 0.3058, 0.3793, 0.0691], ["H", "1a", 0.2948, 0.8241, 0.2286], ["H", "1a", 0.2337, 0.0408, 0.6886], ["H", "1a", 0.2442, 0.1181, 0.5826], ["H", "1a", 0.361, 0.9383, 0.159], ["H", "1a", 0.3468, 0.4968, 0.757], ["H", "1a", 0.3451, 0.0522, 0.8885], ["H", "1a", 0.3755, 0.3402, 0.3159], ["H", "1a", 0.3207, 0.225, 0.7637], ["H", "1a", 0.3628, 0.3866, 0.5829], ["H", "1a", 0.5393, 0.0448, 0.0208], ["H", "1a", 0.5152, 0.5397, 0.0523], ["H", "1a", 0.6019, 0.3543, 0.2376], ["H", "1a", 0.5841, 0.1879, -0.0106], ["H", "1a", 0.5569, 0.2094, 0.2668], ["H", "1a", 0.5705, 0.6044, 0.4331], ["H", "1a", 0.5518, 0.9594, 0.4611], ["H", "1a", 0.6704, 0.407, 0.9578], ["H", "1a", 0.6536, 0.7145, 0.3626], ["H", "1a", 0.6866, 0.9007, 0.7542], ["H", "1a", 0.661, 0.7922, 0.1444], ["H", "1a", 0.6614, 0.1107, 0.7741], ["H", "1a", 0.6455, 0.2122, 0.5632], ["H", "1a", 0.7698, 0.5149, 0.1376], ["H", "1a", 0.6914, 0.3255, 0.7429], ["H", "1a", 0.7403, 0.6184, 0.9276], ["H", "1a", 0.7965, 0.9581, 0.569], ["H", "1a", 0.7713, 0.8309, 0.952], ["H", "1a", 0.8995, 0.7675, 0.2402], ["H", "1a", 0.8398, 0.3884, 0.4633], ["H", "1a", 0.8509, 0.5592, 0.7086], ["H", "1a", 0.893, 0.214, 0.6733], ["H", "1a", 0.9173, 0.6976, 0.6724], ["H", "1a", 0.9239, 0.5265, 0.4288], ["O", "1a", 0.0615, 0.805, 0.4833], ["O", "1a", 0.1559, 0.098, 0.1094], ["O", "1a", 0.2234, 0.0306, 0.3368], ["O", "1a", 0.306, 0.6313, 0.5959], ["O", "1a", 0.2971, 0.6738, 0.3509], ["O", "1a", 0.5004, 0.7398, 0.82], ["O", "1a", 0.8732, 0.1052, 0.3417], ["O", "1a", 0.9404, 0.0006, 0.8912], ["N", "1a", 0.5512, 0.83, 0.6791], ["N", "1a", 0.9129, 0.8977, 0.0241]], "relaxed_in": "r²SCAN+rVV10", "starting_structure": "a measured one from the Crystallography Open Database"}, "values": {"gap_slope_with_pressure_meV_per_GPa": -41.0, "gap_slope_with_log_volume_eV": 0.38, "least_direct_gap_slope_with_log_volume_eV": 0.16, "hydrostatic_bulk_modulus_GPa": 9.4}, "ground_state": {"method": "r²SCAN+rVV10", "program": "dft", "energy_above_hull_meV_per_atom": 133, "band_gap_eV": 5.18, "magnetic_order": "none"}, "notes_on_the_results": {"notes": ["With 2% less and more volume (steps of 0.02 in ln V), and the shape and atoms relaxed, the pressure changes by +0.21 and −0.17 GPa, which is a bulk modulus of 9.4 GPa. Each 1% of volume changes a by 0.34%, b by 0.23% and c by 0.31%, and the angles too.", "The r²SCAN+rVV10 gap changes by −7 meV when squeezed and by +8 meV when stretched, so dE/d ln V is 0.38 eV and dE/dP is −41.0 meV per GPa.", "The least direct gap changes by −3 meV when squeezed and by +4 meV when stretched, so its dE/d ln V is 0.16 eV and its dE/dP is −17.1 meV per GPa.", "A slope of under 1 eV in the volume is within the method's error, so even its sign is unsure.", "The remaining notes are on the crystal's structure and ground state.", "Its volume ends 10% smaller than in the measured structure from which it began. The calculation leaves out thermal and zero-point expansion."]}, "run_times": {"this_property": ["r²SCAN+rVV10 relaxation in a fixed cell, 11 runs (76 atoms, 72 k-points): from 76 s (1 step) to 8.2 min (10 steps) on 16 vCPUs, summing to 55 min.", "r²SCAN+rVV10 single point with band energies, 3 runs (76 atoms, 16 k-points, bands at 80 k-points): 82 to 93 s each on 16 vCPUs (Intel Xeon), summing to 4.3 min.", "Together these used 16 vCPU-hours."]}}